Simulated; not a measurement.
{"formula": "Si3N4", "space_group": "P31c", "property": "point defect", "of": {"defect": "B on N's site", "site": ["N", "2a", 0, 0, 0.2927]}, "method": {"name": "r²SCAN supercell at one k-point, searched from several starting structures in PBEsol, corrected for its size, and set against HSE06's band edges, with the energies of the states that are stable or nearly so from a larger supercell of 168 atoms", "program": "VASP 6.6.1, with our DFT code for the band edges and the permittivity, and pydefect 0.10.1 for the correction", "known_error": "This sort of defect wasn't checked systematically, but donors' levels deeper than 0.1 eV were 0.4 eV from measured ones on average, and anion vacancies' 0.6 eV; formation energies were 0.5 eV off for Schottky and Frenkel pairs, nearly all in halides, and a like calculation of neutral oxygen vacancies was 0.8 eV off; those tests had no larger supercell."}, "notes": ["The remaining notes are on the crystal's structure and ground state.", "The gap in r²SCAN is typically 20 to 30% too narrow, by our tests."], "caution": "Some of these results are doubtful; see the notes after them.", "structure": {"cell": {"a": 7.752, "c": 5.62}, "sites": [["Si", "6c", 0.082, 0.5125, 0], ["Si", "6c", 0.0863, 0.8329, 0.2921], ["N", "2a", 0, 0, 0.2927], ["N", "2b", "1/3", "2/3", 0.9444], ["N", "6c", 0.0034, 0.6852, 0.0386], ["N", "6c", 0.0455, 0.3902, 0.2727]], "relaxed_in": "r²SCAN", "starting_structure": "a calculated one from the Materials Project"}, "values": {"host_band_gap_eV": 6.13, "stable_charges": [2, 1, 0, -1, -2], "transition_levels": [{"charges": "+2/+1", "above_valence_band_eV": 0.11, "below_conduction_band_eV": 6.02}, {"charges": "+1/0", "above_valence_band_eV": 0.74, "below_conduction_band_eV": 5.4}, {"charges": "0/-1", "above_valence_band_eV": 3.91, "below_conduction_band_eV": 2.22}, {"charges": "-1/-2", "above_valence_band_eV": 5.02, "below_conduction_band_eV": 1.11}], "formation_energy_with_fermi_level_at_valence_band_top_eV": {"+2": 1.56, "+1": 1.67, "0": 2.41, "-1": 6.32, "-2": 11.35}, "formation_energy_with_fermi_level_in_mid_gap_eV": 2.41, "growth_for_these_energies": {"favours_the_defect": "most", "chemical_potentials_from_elements_at_0_K_eV": {"B": -0.52, "N": -2.24}, "in_equilibrium_with": ["elemental Si", "solid BN from the Materials Project"]}, "unpaired_electrons": {"+2": 2, "+1": 1, "0": 0, "-1": 1, "-2": 0}, "capture_of_a_carrier": {"charge_before": -1, "captures": "hole", "zero_phonon_line_eV": 3.91, "relaxation_energy_eV": 1.16, "mean_phonon_energy_meV": 67, "huang_rhys_factor": 17.3, "classical_barrier_to_nonradiative_capture_eV": 1.64, "emission_peak_if_radiative_eV": 2.76, "emission_width_at_300_K_eV": 0.71}}, "ground_state": {"method": "r²SCAN", "program": "our DFT code", "energy_above_hull_meV_per_atom": 0, "magnetic_order": "none"}, "notes_on_the_results": {"notes": ["Charges from +2 to −2 were calculated, in a supercell of 84 atoms whose images lie 9.6 Å apart. There, at one mean-value k-point, away from Γ, VASP relaxed 144 defect structures with PBEsol, and then, with r²SCAN, the best at each charge that the defect held. A relaxation stops, often at its first step in the second functional, once it is predicted to gain under 4 meV more in the first or 8 meV in the second, and that gain is counted. One that runs out of steps may have up to 50 meV left. The size correction (after Kumagai and Oba) uses a static permittivity of 7.6 to 7.8 by axis. Each of three sites of N had its own search through the charges. The numbers here are for the site N1, on which the defect costs least in r²SCAN, to within 0.05 eV, at a charge of 0. Of the four sites that N has, only three were calculated.", "Aligned by the mean electrostatic potential, HSE06's valence-band top lies 0.70 eV below r²SCAN's, and its conduction-band bottom 0.10 eV above r²SCAN's, whose gap is 5.33 eV with the supercell's settings. Unless it is said below, a deep level stays put while those edges move, so its depth changes by that edge's shift.", "With r²SCAN, VASP also relaxed the states that are stable or nearly so in a larger supercell, of 168 atoms whose images lie 13.4 Å apart, and corrected them likewise. That changed their energies by +0.08 eV at +2, +0.11 eV at +1, +0.12 eV at 0, +0.03 eV at −1 and +0.04 eV at −2. The results include those changes, while the structures, the relaxation that follows a capture and any other state's energy are the first cell's. Counting from the valence-band top, the first cell alone gave (+2/+1) at 0.08 eV; (+1/0) at 0.73 eV; (0/−1) at 4.00 eV; (−1/−2) at 5.01 eV. A still larger cell might move the formation energy by up to as much again, either way.", "At a charge of −2, it has 3 Si at 1.78 Å, where N had 3 Si at 1.73 Å. At a charge of −1, with one unpaired electron and 60% of the atoms' spin on one B, it has 3 Si at 1.84 Å, where N had 3 Si at 1.73 Å. At a charge of 0, it has 1 N at 1.72 Å and 3 Si at 1.93 Å, where N had 3 Si at 1.73 Å, and lies 0.6 Å off the site. At a charge of +1, with one unpaired electron and 35% of the atoms' spin on one B, it has 1 N at 1.64 Å and 2 Si at 1.95 to 2.00 Å, where N had 3 Si at 1.73 Å (of which 1 Si is now 2.05 Å away), and lies 0.7 Å off the site. At a charge of +2, with two unpaired electrons and 36% of the atoms' spin on one B, it has 1 N at 1.58 Å, where N had 3 Si at 1.73 Å (of which 3 Si are now 2.08 Å away), and lies 0.8 Å off the site.", "At a charge of −1 the defect can capture a hole from the valence-band top, which frees 3.91 eV. The atoms then move, by 2.8 amu^½ Å in mass-weighted distance, and give 1.16 eV to phonons, so the emission peaks at 2.76 eV. Of that relaxation, 0.23 eV is the correction for the cell's size, mostly for the ions' polarisation beyond it. The motion and its forces are only those within the cell. By the forces that set off that motion, the phonons' mean energy is 67 meV, and so the Huang–Rhys factor is 17. That makes the band 0.65 eV wide at half its height in the cold, and 0.71 eV at 300 K. The two states' parabolas cross 1.6 eV up, which is the classical barrier to capture without light. Any error in HSE06's gap passes into these energies. Stiff modes rule the phonons' mean energy, so the Huang–Rhys factor is a lower bound. The hole is taken from its band's edge, though by this method it first traps itself in this crystal, by perhaps 0.29 eV, which would lower the zero-phonon line by as much. In our tests in GaN, this method's emission peaks were 0.15 to 0.9 eV too low.", "That near the valence-band top, and at so high a charge, (+2/+1) may not lie in the gap at all, given the error of the correction for the cell's size.", "The levels on the other sites are only for information, and are from r²SCAN's energies in the first supercell, counted from HSE06's valence-band top. On N3 it costs 1.32 eV more in mid-gap, and has (+4/0) at 0.86 eV; (0/−1) at 2.75 eV; (−1/−2) at 4.33 eV. On N4 it costs 1.05 eV more in mid-gap, and has (+4/+2) at 0.59 eV; (+2/+1) at 0.60 eV; (+1/0) at 0.61 eV; (0/−1) at 2.81 eV; (−1/−2) at 4.64 eV.", "N₂ is taken as no richer than at 1000 K and 1 bar, and all else is at 0 K. With the Fermi level less than 0.46 eV below the conduction-band bottom its energy is below zero, so it would form until it had pushed the Fermi level back.", "The level (+2/+1) lies inside r²SCAN's own valence band, and would leave the gap if it moved with that edge to HSE06's. By this method, the last hole at a charge of +2 is bound hardly more deeply, if at all, than one that traps itself in the perfect crystal, which gains perhaps 0.29 eV with its self-interaction avoided. So it may belong or pass to the host, and that charge may not be stable. Each charge's spin was chosen at a k-point that splits degenerate levels, and in PBEsol unless another came close there, so a higher one may be the true one. Only the nearest neighbours are listed, so longer bonds may be left out. An element's sites are numbered in the order in which the structure lists them. HSE06 often makes so wide a gap too narrow, by a few tenths of an eV or, in the widest, by over 2 eV, so levels may lie further from one edge or both than is given, and one just inside the true gap may be missed. The edges' error also passes into the formation energies of charged states, and of those with a shallow or localised carrier.", "Another form of this crystal is 3 meV per atom lower, so this one may be unstable to a distortion that this supercell can't hold.", "The functionals r²SCAN, HSE06 and DD-RSH-CAM agree that this defect can turn positive (a donor level) or negative (an acceptor level), but not on its charges: in r²SCAN and DD-RSH-CAM it is stable at a charge of +2, +1, 0, −1 and −2; in HSE06 at +1, 0, −1 and −2. A level counts here however deep it is, and needn't dope the crystal. Of the levels that can be compared, (+1/0) differs most: r²SCAN, HSE06 and DD-RSH-CAM put it 12%, 9% and 16% of the way up their gaps, and differ by 7% of the gap. These results aren't independent: each hybrid starts from r²SCAN's structures and spins and tries no other charge, and r²SCAN takes HSE06's band edges."]}, "run_times": {"this_property": ["Our DFT code, r²SCAN single point (28 atoms, 36 k-points): 8 s on 4 vCPUs (AMD EPYC).", "Our DFT code, HSE06 single point with band energies (28 atoms, 24 k-points, bands at 1 k-point): 51 s on 16 vCPUs (AMD EPYC).", "Our DFT code, r²SCAN single point with band energies (28 atoms, 80 k-points, bands at 4 k-points): 10 s on 4 vCPUs (AMD EPYC).", "Our DFT code, r²SCAN DFPT Γ-point phonons, permittivity and Born charges with their ground state (28 atoms, 36 k-points, further k-points of its own for the field's response): 52 s on 16 vCPUs (AMD EPYC).", "pydefect, finite-size charge corrections, 127 runs: 1 to 4 s each on 4 vCPUs (AMD EPYC), summing to 5.1 min.", "Its runs, timed or not, include those on the perfect crystal, and any on an element, but not those behind its hull of competing phases."]}}